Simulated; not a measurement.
{"formula": "V3Au", "space_group": "Pm-3n", "property": "shifts of the vibrations at Γ with pressure", "method": {"name": "harmonic modes at Γ, from force constants by displacements in r²SCAN, in cells with 2% less and more volume, with the shape and atoms relaxed, in the same magnetic order", "program": "The DFT code, with our own scripts for the modes and their slopes", "known_error": "In our only test on a metal, Sb, the slope was nearly twice the measured one, while in 14 insulators without moments, half of 62 measured slopes, all under 10 cm⁻¹ per GPa, were met within 0.4."}, "notes": ["A Grüneisen parameter is −d ln ν/d ln V, and a slope is that times the frequency over the bulk modulus, both at zero pressure and 0 K.", "In our tests, two codes' Grüneisen parameters differed by up to 0.15 for lines above 170 cm⁻¹, and mostly by up to 0.4 for those from 90 to 150, and none under 90 was compared. For a line near 90 cm⁻¹ that pressure softens fast, they were −5.9 and −4.4.", "The magnetic order lowers the symmetry, and so splits some lines. Their means are given.", "The k-points can move a metal's low modes far: in our tests a denser mesh raised one by half in one metal, and made a large imaginary one real in another.", "The values leave out spin–orbit coupling.", "The remaining notes are on the crystal's structure and ground state.", "r²SCAN can give a metal moments that are too large, or that the real one lacks, and can choose the wrong order."], "caution": "Some of these results are doubtful; see the notes after them.", "structure": {"cell": {"a": 4.884}, "sites": [["V", "6c", 0.25, 0, 0.5], ["Au", "2a", 0, 0, 0]], "relaxed_in": "r²SCAN", "starting_structure": "a calculated one from the Materials Project"}, "values": {"highest_mode_slope_cm-1_per_GPa": 2.6, "highest_mode_gruneisen_parameter": 1.48, "least_gruneisen_parameter_of_modes_from_50_cm-1": 1.3, "modes": [{"frequency_cm-1": 95, "symmetry": "T2u", "allowed_in": "neither Raman nor infrared", "gruneisen_parameter": 1.3, "slope_cm-1_per_GPa": 0.8, "kinetic_energy_and_motion": "Au 82%, V 18%"}, {"frequency_cm-1": 148, "symmetry": "T1u", "allowed_in": "infrared", "gruneisen_parameter": 1.8, "slope_cm-1_per_GPa": 1.7, "kinetic_energy_and_motion": "V 96%"}, {"frequency_cm-1": 182, "symmetry": "T1g", "allowed_in": "neither Raman nor infrared", "gruneisen_parameter": 2.12, "slope_cm-1_per_GPa": 2.4, "kinetic_energy_and_motion": "V 100%"}, {"frequency_cm-1": 196, "symmetry": "T1u", "allowed_in": "infrared", "gruneisen_parameter": 1.97, "slope_cm-1_per_GPa": 2.4, "kinetic_energy_and_motion": "V 60%, Au 40%"}, {"frequency_cm-1": 234, "symmetry": "T2u", "allowed_in": "neither Raman nor infrared", "gruneisen_parameter": 2.21, "slope_cm-1_per_GPa": 3.2, "kinetic_energy_and_motion": "V 82%, Au 18%"}, {"frequency_cm-1": 237, "symmetry": "T2g", "allowed_in": "Raman", "gruneisen_parameter": 1.73, "slope_cm-1_per_GPa": 2.6, "kinetic_energy_and_motion": "V 100%"}, {"frequency_cm-1": 242, "symmetry": "Eg", "allowed_in": "Raman", "gruneisen_parameter": 1.94, "slope_cm-1_per_GPa": 2.9, "kinetic_energy_and_motion": "V 100%"}, {"frequency_cm-1": 284, "symmetry": "A2g", "allowed_in": "neither Raman nor infrared", "gruneisen_parameter": 1.48, "slope_cm-1_per_GPa": 2.6, "kinetic_energy_and_motion": "V 100%"}], "bulk_modulus_GPa": 159}, "ground_state": {"method": "r²SCAN", "program": "dft", "energy_above_hull_meV_per_atom": 0, "magnetic_order": "antiferromagnetic"}, "notes_on_the_results": {"notes": ["In frozen waves, with the same functional and other k-points, the mode nearest to the one at 182 cm⁻¹ lies at 195, so that frequency is doubtful.", "If it's really a metal, free electrons largely hide the infrared lines.", "A separate calculation of its harmonic spectrum, by frozen waves, found no imaginary mode at its own wavevectors.", "The remaining notes are on the crystal's structure and ground state.", "In its magnetic order, a distortion strains the crystal by up to 0.6%, which is averaged out in the structure that is given."]}, "run_times": {"this_property": ["r²SCAN relaxation in a fixed cell, 5 runs (8 atoms, 686 k-points, spin-polarised): from 19 s (1 step) to 40 s (3 steps) on 16 vCPUs (AMD EPYC), summing to 2.2 min.", "r²SCAN finite-difference Γ-point phonons with their ground state, 3 runs (8 atoms, 686 k-points, spin-polarised): 9.6 to 13 min each on 16 vCPUs (AMD EPYC), summing to 34 min.", "Together these used 9.8 vCPU-hours."]}}